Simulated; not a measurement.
{"formula": "Sc5Ga3", "space_group": "P6_3/mcm", "property": "relaxed structure and formation energy", "method": {"name": "r²SCAN", "program": "dft", "known_error": "On alloys and other crystals with few anions or none in our tests, it missed measured formation enthalpies by 0.05 eV per atom and volumes by 1.5% on average. Its competing phases and elements may have used one too. Put on one zero, their energies agreed within 0.13 meV per atom in nine of ten, but about one magnetic run in fifty ended in another state."}, "notes": ["A learned potential took the relaxation's first steps, and DFT finished it. No distortion of lower symmetry was looked for, except any that an order of spins or orbitals brings, so the crystal may be unstable against one.", "The hull is built from a list of measured and predicted phases of these elements, in the same method. Most of those were relaxed by a learned potential and then loosely by DFT, which in a few left the potential's cell as it was.", "In our tests the cohesive energies of 22 transition metals missed by 0.4 eV per atom on average, and a compound carries its elements' errors in proportion.", "The states at the Fermi level are averaged over about 0.1 eV.", "A label such as Sc1 counts that element's sites, in the structure's order.", "A real form can lie above another if it is made at high pressure or temperature. DFT can also misrank two forms, as r²SCAN puts rutile above anatase, and hcp Co above bcc."], "structure": {"cell": {"a": 8.079, "c": 5.944}, "sites": [["Sc", "4d", "1/3", "2/3", 0], ["Sc", "6g", 0.2449, 0, 0.25], ["Ga", "6g", 0.6028, 0, 0.25]], "relaxed_in": "r²SCAN", "before_relaxation": {"source": "a calculated one from the Materials Project", "space_group": "P6_3/mcm", "cell": {"a": 8.092, "c": 5.948}, "sites": [["Sc", "4d", "1/3", "2/3", 0], ["Sc", "6g", 0.2447, 0, 0.25], ["Ga", "6g", 0.603, 0, 0.25]]}}, "values": {"formation_energy_eV_per_atom": -0.587, "energy_above_hull_meV_per_atom": 19, "cohesive_energy_eV_per_atom": 4.17, "band_gap_eV": 0.0, "states_at_fermi_level_per_eV_per_atom": 1.06, "unenhanced_sommerfeld_coefficient_mJ_per_K2_per_mol_of_atoms": 2.49, "density_g_per_cm3": 4.29, "volume_Å3_per_atom": 21.0, "magnetic_order": "none", "dimensions_of_bonding": 3, "is_polar": false, "nearest_neighbours_Å": {"Sc–Ga": 2.8}, "neighbours": {"Sc1": "6 Ga at 2.89 Å and 8 Sc (2 at 2.97 and 6 at 3.45 Å)", "Sc2": "5 Ga (2 at 2.80, 1 at 2.89 and 2 at 3.22 Å) and 10 Sc (2 at 3.43, 4 at 3.45 and 4 at 3.57 Å)", "Ga": "9 Sc (2 at 2.80, 5 at 2.89 and 2 at 3.22 Å)"}, "shortest_distances_of_other_pairs_Å": {"Ga–Ga": 3.41}, "lowest_mixture_of_other_formulas": [{"formula": "Sc3Ga2", "space_group": "I4/mcm", "share_of_atoms": 0.625, "formation_energy_eV_per_atom": -0.643, "structure_is_from": "the Materials Project"}, {"formula": "Sc2Ga", "space_group": "P6_3/mmc", "share_of_atoms": 0.375, "formation_energy_eV_per_atom": -0.543, "structure_is_by_analogy": true}], "energy_above_that_mixture_meV_per_atom": 19}, "measured": ["The measured enthalpy of formation is −0.616 ± 0.021 eV per atom, by high-temperature direct synthesis calorimetry, taken here to be of the form with space group P6_3/mcm (Meschel and Kleppa, Journal of Alloys and Compounds, 1999).", "A measured enthalpy of formation is usually for about 298 K, and from the elements in their standard states. It includes zero-point motion and the heat that the compound and its elements take up from 0 K, which a calculated formation energy leaves out.", "Measured: formation enthalpy -475.2 kJ/mol, or -0.6156 eV/atom (powder, 298 K, direct synthesis calorimetry).", "Measured: formation enthalpy -475.2 kJ/mol (powder, 298 K, direct synthesis calorimetry).", "Measured: formation enthalpy -475 kJ/mol (give or take 0.021, by high-temperature direct synthesis calorimetry)."], "notes_on_the_results": {"notes": ["The formation energy is relative to hcp Sc (ferromagnetic in r²SCAN, unlike the real metal; the moments lower it by about 40 meV per atom) and α-Ga.", "Another structure of this formula, one from the Materials Project in space group C2/m, lies 10 meV per atom below the crystal. That structure has a formation energy of −0.596 eV per atom and 20.9 Å³ per atom, and is listed with 16 atoms in its primitive cell. On its own mesh of k-points, that structure's gap is zero in r²SCAN. The Materials Project or the COD lists a sample in that space group.", "The relaxed crystal is itself among the listed phases, one from the Materials Project, and the Materials Project or the COD lists a sample in its space group.", "No lower state came from starting with parallel or opposed spins. The first, coarse run had moments, which died in the relaxation."]}, "run_times": {"relaxation_and_ground_state": ["The learned potential PET-MAD, first guess at the structure, which DFT may not use (16 atoms): 12 s on 4 vCPUs (Intel Xeon).", "r²SCAN single point, 9 runs (16 atoms): from 12 s (36 k-points, spin-polarised) to 52 s (150 k-points, spin-polarised, light settings) on 4 vCPUs (AMD EPYC), summing to 4.1 min.", "r²SCAN single point, 9 runs (spin-polarised, light settings): from 19 s (16 atoms, 150 k-points) to 81 s (32 atoms, 108 k-points) on 16 vCPUs (AMD EPYC), summing to 7.3 min.", "r²SCAN relaxation, 2 runs (16 atoms, 150 k-points, spin-polarised, 6 steps): 22 to 34 s each on 16 vCPUs (AMD EPYC).", "r²SCAN single point with band energies (16 atoms, 175 k-points, bands at 78 k-points): 15 s on 16 vCPUs (AMD EPYC).", "Together these used 2.5 vCPU-hours."]}}